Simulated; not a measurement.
{"formula": "Ce5Ga2Ge", "space_group": "I4/mcm", "property": "Bader charges", "method": {"name": "r²SCAN, with Bader's analysis of the density", "program": "our DFT code", "known_error": "In our tests on over 100 crystals, our DFT code's and VASP's mean charges of an element differed by 0.01 e in the median, and by about 0.3 e at most, in perchlorates, where our DFT code's match a calculation with all the electrons."}, "notes": ["Sites are numbered by element in the order of the structure's list, and are given only where an element's atoms differ by 0.05 e or more.", "A Bader charge is not an oxidation state: in a salt it's usually smaller, and in an alloy it also counts how the atoms share the space.", "Our own script averages the atoms' charges, and gives any maximum of the density on a bond between two like atoms of a non-metal or metalloid to those atoms.", "Electrons between the atoms, as in an electride, count as an atom's unless the density has a maximum there.", "The remaining notes are on the crystal's structure and ground state.", "r²SCAN leaves the 4f electron of trivalent Ce at the Fermi level, which can make an insulator a metal. A partly filled 4f shell has several states in r²SCAN, and a calculation can end in one that is up to 0.1 eV per atom above the lowest.", "r²SCAN can give a metal moments that are too large, or that the real one lacks, and can choose the wrong order."], "caution": "The crystal's structure or ground state is in some doubt; see the notes after the results.", "values": {"mean_charges_e": {"Ce": 0.92, "Ga": -1.42, "Ge": -1.74}, "charges_of_unlike_sites_e": {"Ce1": 1.12, "Ce2": 0.86}, "mean_basin_volumes_Å3": {"Ce": 24.8, "Ga": 27.6, "Ge": 29.6}}, "structure": {"cell": {"a": 8.143, "c": 12.591}, "sites": [["Ce", "4c", 0, 0, 0], ["Ce", "16l", 0.1772, 0.6772, 0.1593], ["Ga", "8h", 0.3834, 0.8834, 0], ["Ge", "4a", 0, 0, 0.25]], "relaxed_in": "r²SCAN", "starting_structure": "a calculated one from the Materials Project"}, "ground_state": {"method": "r²SCAN", "program": "our DFT code", "energy_above_hull_meV_per_atom": 20, "magnetic_order": "ferromagnetic", "kind_of_order_is_decided_in_this_method": false}, "notes_on_the_results": {"notes": ["The remaining notes are on the crystal's structure and ground state.", "The magnetic order is undecided, since the states that were compared may fill their orbitals differently."]}, "run_times": {"this_property": ["Our DFT code, r²SCAN single point with Bader charges (16 atoms, 6×6×6 k-mesh, spin-polarised): 3.4 min on 16 vCPUs (AMD EPYC)."]}}